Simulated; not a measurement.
{"formula": "La2Pd3PtSn4", "space_group": "P-4m2", "property": "plasma frequency and Fermi velocity", "method": {"name": "r²SCAN", "program": "The DFT code and BoltzTraP2 26.3.1", "known_error": "In our tests on 28 metals, its plasma frequencies missed the measured ones by 13% in the median and were mostly too high, most of all in the magnets Fe and FeSn, at 1.7 and 2.6 times the measured."}, "notes": ["BoltzTraP2 interpolated the bands from 1470 irreducible k-points. The sums over the Fermi surface are at 300 K, without spin–orbit coupling. The plasma frequency is Drude's, unscreened. All electrons are taken to have one mean free path λ, which isn't calculated. Correlations that make electrons heavier are left out."], "structure": {"cell": {"a": 4.625, "c": 10.638}, "sites": [["La", "2g", 0, 0.5, 0.2419], ["Pd", "1a", 0, 0, 0], ["Pd", "2g", 0, 0.5, 0.6283], ["Pt", "1b", 0.5, 0.5, 0], ["Sn", "1c", 0.5, 0.5, 0.5], ["Sn", "1d", 0, 0, 0.5], ["Sn", "2g", 0, 0.5, 0.8737]], "relaxed_in": "r²SCAN", "starting_structure": "a calculated one from the Alexandria database"}, "values": {"plasma_frequency_eV": 4.65, "rms_fermi_velocity_1e5_m_per_s": 5.87, "resistivity_times_mean_free_path_1e-16_ohm_m2": 14.0, "lowest_plasma_frequency_eV": 3.79, "highest_plasma_frequency_eV": 5.02, "resistivity_times_mean_free_path_along_best_axis_1e-16_ohm_m2": 12.1, "resistivity_times_mean_free_path_along_worst_axis_1e-16_ohm_m2": 20.9}, "ground_state": {"method": "r²SCAN", "program": "dft", "energy_above_hull_meV_per_atom": 20, "magnetic_order": "none"}, "notes_on_the_results": {"notes": ["The plasma frequency is 5.02 eV in the ab plane and 3.79 along c, with a root mean square of 4.65. On their own k-mesh, these sums have 0.55 states per eV and atom at the Fermi level.", "The resistivity times λ is 12.1 × 10⁻¹⁶ Ω m² in the ab plane and 20.9 along c, with a harmonic mean of 14.0."]}, "run_times": {"this_property": ["r²SCAN single point with band energies (10 atoms, 196 k-points, bands at 40 k-points): 52 s on 4 vCPUs (Intel Xeon).", "r²SCAN single point with band energies, 9 runs (10 atoms, 196 k-points): from 15 s (bands at 105 k-points) to 44 s (bands at 735 k-points) on 16 vCPUs (AMD EPYC), summing to 5.1 min.", "BoltzTraP2, band interpolation and Boltzmann transport, 5 runs (10 atoms, 7 bands): from 4 s (40 irreducible k-points) to 22 s (1,470 irreducible k-points) on 4 vCPUs (AMD EPYC), summing to 50 s.", "Together these used 89 vCPU-minutes."]}}